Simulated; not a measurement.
{"material": "amorphous SiO₂/largely crystalline HfO₂ with an oxide layer of 75% Ra and 25% Ta", "family": "dipole layers between amorphous silica and largely crystalline hafnia", "design": {"dopant": "Ra", "codopant": "Ta", "share": 25}, "added_cations_1e14_per_cm2": {"Ra": 5.44, "Ta": 1.81}, "method": "Learned potentials made this structure. NEP89 quenched the two films, and PET-MAD relaxed them, and then, with every mass set to 25 u, melted the middle of the stack at 5000 K, held it at 3200 K for 4.5 ps, cooled it to 1400 K in 9 ps and then to 100 K, and relaxed it. r²SCAN at 500 eV (PAW, Γ point, dipole correction) then relaxed it for up to 12 steps, towards 0.12 eV/Å. Atoms tagged 0 stayed where the potentials put them, and those tagged 2 moved as one body. The undoped stacks' and crystalline oxides' values were calculated beforehand in the DFT code, with the same PAW files. A threshold shift is the vacuum step of a blank, which is the same stack with a layer of HfO₂, less this stack's.", "check_against_measurements": "This method missed its check: for six elements, differences between mean shifts were 0.32 V off, where 0.25 was allowed and predicting no change gives 0.44. That supports a large change's direction, and not its size. The other quantities are unchecked. No measured shift was compared for Ra.", "limits": "There is no silicon channel, gate metal or fixed charge, and the layer was put at the interface by hand. The potentials have no explicit long-range electrostatics. PET-MAD's energies favour large dipoles more than r²SCAN's do, so it probably exaggerates differences between layers. The slab's free faces can set its gap. The melt's height is fixed by an assumed volume for each oxide, which the added thickness mostly repeats.", "note": "This is one small glass. Its step scatters from glass to glass by 0.6 to 1.2 V, depending on the layer, so only the mean of many is a prediction. A state's shares are as the DFT code divides it among the atoms, and another division would give other shares.", "zero_of_the_shifts": "The blank only adds HfO₂ to HfO₂, which should shift nothing, yet its vacuum step lies 0.26 ± 0.05 V from that of the stack with no layer, for an unknown cause. So the zero of these shifts is unsure by about that much, and those from the blank were mostly more negative than the measured ones.", "threshold_shift_of_all_cells_V": {"mean": -0.951, "standard_error": 0.089, "cells": 128, "mean_from_the_stack_with_no_layer": -0.686}, "r2SCAN": {"vacuum_step_hafnia_less_silica_eV": 0.245, "slab_gap_eV": 3.51, "highest_filled_state_shares": {"O": 0.93, "Si": 0.0, "Hf": 0.03, "Ra": 0.04, "Ta": 0.0}, "lowest_empty_state_shares": {"O": 0.66, "Si": 0.23, "Hf": 0.01, "Ra": 0.07, "Ta": 0.04}, "threshold_shift_V": -2.106, "largest_force_left_eV_per_angstrom": 0.688, "dopants": {"Ra": {"effective_coordination_number": 5.6, "oxygen_bond_angstrom": 2.785, "share_of_its_oxygens_on_Si": 0.46, "share_of_its_oxygens_on_Hf": 0.42}, "Ta": {"effective_coordination_number": 4.9, "oxygen_bond_angstrom": 1.937, "share_of_its_oxygens_on_Si": 0.44, "share_of_its_oxygens_on_Hf": 0.22}}, "Si_O_Si_bridges": 44, "oxygens_on_one_Si": 8, "O_O_bonds": 0}, "structure_from_the_learned_potentials": {"cell_angstrom": [10.5, 10.5, 30.0], "elements": "O O O O Si O Si O O O O O Si O O Si Si Si O Si Si O O O Si O Si O O Si O O O Si O O O O O Si Si O O Si O O O O O Si Si O O O O O O Si Si O Si O O O Si Si O O Si O O Si O Hf Hf O O O O O O O O O O O O Hf O O Hf Hf O O O Hf Hf O O Hf O Hf Hf O Hf Hf Hf Hf O O Hf O Hf O O O O O O O O O O Hf O O O O Hf Hf Hf Hf O O O O Hf O Hf O O Hf O O Ra Ta O O Ra O O O O Ra O Ra O O O Ra Ra Ta O", "tags": "0100111100100001010001101111000100100000111011001000101111110001101011012121122222111221122212221112111211211122221211112111212221121222222121111111111111111111111", "positions_angstrom": [[7.958, 3.794, 7.653], [6.26, 7.144, 12.024], [5.118, 6.359, 5.353], [9.864, 5.05, 6.102], [2.873, 9.77, 9.606], [1.437, 3.049, 10.101], [4.434, 4.118, 9.989], [5.786, 0.796, 14.46], [9.252, 0.925, 7.805], [0.346, 1.408, 5.672], [3.006, 9.077, 11.115], [6.62, 9.999, 7.667], [1.799, 3.466, 8.616], [5.679, 4.941, 7.442], [5.818, 0.955, 5.494], [0.232, 10.025, 13.937], [1.825, 1.175, 6.349], [5.622, 9.808, 13.919], [1.164, 7.209, 6.56], [4.845, 2.131, 6.045], [5.746, 4.946, 5.809], [5.997, 3.504, 9.672], [9.253, 3.064, 11.971], [1.703, 10.051, 6.355], [2.472, 2.007, 11.074], [6.488, 8.684, 14.625], [9.484, 7.777, 12.168], [5.068, 5.554, 10.479], [5.318, 7.782, 7.683], [0.31, 5.913, 7.134], [3.46, 8.271, 6.008], [3.55, 0.97, 12.083], [8.858, 8.914, 8.834], [5.643, 9.071, 8.616], [4.032, 9.348, 13.724], [2.117, 8.838, 8.433], [7.311, 4.863, 5.344], [4.976, 3.59, 5.293], [1.847, 2.175, 7.637], [2.095, 8.552, 6.835], [9.084, 7.347, 9.387], [0.105, 10.099, 15.507], [6.325, 8.687, 9.976], [9.296, 1.217, 6.175], [10.092, 7.46, 10.679], [3.399, 4.057, 8.771], [4.357, 10.012, 8.934], [9.771, 6.56, 8.159], [7.73, 6.495, 9.879], [6.4, 3.652, 8.126], [5.002, 7.804, 6.083], [8.697, 2.614, 5.599], [9.869, 0.791, 13.279], [8.28, 0.032, 5.626], [7.716, 0.654, 9.992], [8.259, 8.773, 11.806], [1.724, 10.072, 13.341], [8.371, 10.458, 8.784], [6.697, 8.621, 11.536], [10.253, 8.575, 13.324], [6.719, 10.214, 6.03], [3.318, 1.574, 5.771], [5.481, 2.404, 7.555], [1.398, 2.15, 12.324], [10.409, 2.275, 12.852], [8.514, 4.124, 6.157], [2.269, 0.736, 9.946], [6.064, 8.851, 5.405], [6.611, 5.904, 10.99], [7.281, 4.738, 11.877], [1.253, 4.799, 7.866], [3.088, 9.985, 12.506], [6.386, 2.374, 22.883], [8.78, 9.324, 20.579], [7.85, 2.372, 24.276], [2.207, 2.291, 18.958], [10.187, 7.635, 21.0], [1.132, 5.874, 22.887], [1.133, 9.379, 22.883], [1.135, 2.377, 22.893], [9.108, 9.387, 22.686], [3.896, 7.628, 24.642], [5.086, 2.365, 19.058], [4.78, 5.889, 19.013], [7.362, 5.952, 18.962], [6.703, 4.12, 24.705], [3.86, 9.388, 22.687], [1.022, 0.599, 19.434], [2.474, 4.088, 20.755], [3.895, 4.126, 24.653], [5.272, 7.622, 23.177], [7.855, 5.871, 24.275], [4.99, 4.147, 20.987], [1.458, 7.627, 24.695], [9.111, 2.375, 22.694], [5.266, 0.624, 23.175], [6.069, 4.322, 19.112], [7.388, 9.282, 19.022], [7.742, 3.862, 20.239], [0.017, 0.627, 23.178], [6.855, 1.022, 17.426], [6.148, 7.606, 19.207], [3.569, 9.374, 20.582], [6.708, 7.622, 24.701], [3.52, 5.897, 20.59], [6.192, 0.499, 19.225], [7.855, 9.376, 24.272], [3.653, 2.371, 20.568], [10.281, 0.622, 21.057], [2.45, 0.612, 20.842], [2.605, 5.874, 24.272], [6.382, 9.374, 22.887], [2.603, 2.376, 24.281], [9.142, 4.126, 24.649], [9.462, 5.543, 15.284], [1.451, 0.624, 24.705], [2.11, 5.899, 19.038], [0.818, 4.237, 17.183], [2.4, 7.675, 20.77], [6.3, 4.023, 17.137], [9.142, 0.624, 24.651], [10.114, 5.826, 19.111], [4.98, 0.628, 21.022], [8.75, 5.852, 20.527], [6.7, 0.624, 24.701], [2.127, 9.403, 18.894], [3.893, 0.627, 24.649], [1.454, 4.128, 24.707], [0.02, 7.627, 23.174], [8.998, 2.353, 20.649], [0.89, 7.608, 19.34], [0.019, 4.124, 23.181], [7.75, 0.764, 20.518], [9.11, 5.877, 22.69], [9.147, 7.628, 24.643], [3.862, 5.872, 22.689], [2.604, 9.379, 24.271], [3.86, 2.379, 22.695], [5.267, 4.121, 23.181], [0.655, 7.444, 17.213], [6.384, 5.87, 22.89], [1.028, 4.132, 19.299], [4.936, 7.658, 20.962], [5.874, 7.683, 17.223], [4.706, 2.232, 16.328], [0.617, 5.84, 16.218], [7.502, 3.804, 14.301], [9.1, 6.352, 12.807], [6.344, 6.163, 15.325], [10.12, 9.437, 19.064], [7.69, 7.595, 20.797], [10.248, 4.075, 21.01], [3.812, 3.118, 11.108], [8.85, 2.913, 16.571], [4.81, 9.491, 18.973], [6.519, 1.979, 11.909], [2.164, 6.122, 15.321], [5.98, 9.837, 12.286], [10.299, 3.372, 14.083], [3.195, 8.405, 16.51], [8.299, 9.3, 16.54], [8.828, 4.509, 13.279], [10.141, 2.26, 18.981]]}, "structure_after_r2SCAN": {"cell_angstrom": [10.5, 10.5, 30.0], "elements": "O O O O Si O Si O O O O O Si O O Si Si Si O Si Si O O O Si O Si O O Si O O O Si O O O O O Si Si O O Si O O O O O Si Si O O O O O O Si Si O Si O O O Si Si O O Si O O Si O Hf Hf O O O O O O O O O O O O Hf O O Hf Hf O O O Hf Hf O O Hf O Hf Hf O Hf Hf Hf Hf O O Hf O Hf O O O O O O O O O O Hf O O O O Hf Hf Hf Hf O O O O Hf O Hf O O Hf O O Ra Ta O O Ra O O O O Ra O Ra O O O Ra Ra Ta O", "tags": "0100111100100001010001101111000100100000111011001000101111110001101011012121122222111221122212221112111211211122221211112111212221121222222121111111111111111111111", "positions_angstrom": [[7.958, 3.794, 7.653], [6.195, 7.11, 11.938], [5.118, 6.359, 5.353], [9.864, 5.05, 6.102], [2.863, 9.778, 9.627], [1.428, 3.055, 10.099], [4.429, 4.09, 9.98], [5.91, 0.604, 14.366], [9.252, 0.925, 7.805], [0.346, 1.408, 5.672], [2.909, 9.103, 11.151], [6.62, 9.999, 7.667], [1.799, 3.466, 8.616], [5.679, 4.941, 7.442], [5.818, 0.955, 5.494], [0.153, 9.967, 14.024], [1.825, 1.175, 6.349], [5.615, 9.614, 13.869], [1.164, 7.209, 6.56], [4.845, 2.131, 6.045], [5.746, 4.946, 5.809], [5.978, 3.475, 9.66], [9.204, 3.011, 12.123], [1.703, 10.051, 6.355], [2.441, 2.017, 11.097], [6.299, 8.335, 14.443], [9.451, 7.762, 12.105], [5.035, 5.547, 10.406], [5.318, 7.782, 7.683], [0.31, 5.913, 7.134], [3.46, 8.271, 6.008], [3.471, 0.98, 12.09], [8.858, 8.914, 8.834], [5.643, 9.071, 8.616], [3.96, 9.364, 13.753], [2.117, 8.838, 8.433], [7.311, 4.863, 5.344], [4.976, 3.59, 5.293], [1.847, 2.175, 7.637], [2.095, 8.552, 6.835], [9.071, 7.342, 9.379], [-0.089, 9.728, 15.578], [6.368, 8.666, 9.928], [9.296, 1.217, 6.175], [10.104, 7.513, 10.624], [3.402, 4.009, 8.749], [4.357, 10.012, 8.934], [9.771, 6.56, 8.159], [7.735, 6.459, 9.846], [6.4, 3.652, 8.126], [5.002, 7.804, 6.083], [8.697, 2.614, 5.599], [9.886, 0.882, 13.549], [8.28, 0.032, 5.626], [7.727, 0.667, 9.988], [8.221, 8.773, 11.782], [1.684, 10.146, 13.494], [8.405, 10.458, 8.815], [6.661, 8.585, 11.511], [10.276, 8.586, 13.197], [6.719, 10.214, 6.03], [3.318, 1.574, 5.771], [5.481, 2.404, 7.555], [1.362, 2.19, 12.345], [10.419, 2.351, 12.997], [8.514, 4.124, 6.157], [2.262, 0.753, 9.926], [6.064, 8.851, 5.405], [6.586, 5.88, 10.946], [7.154, 4.706, 11.866], [1.253, 4.799, 7.866], [3.009, 10.006, 12.565], [5.614, 1.385, 22.493], [8.059, 8.325, 20.172], [7.079, 1.383, 23.886], [1.48, 1.309, 18.558], [9.469, 6.666, 20.632], [0.361, 4.885, 22.496], [0.362, 8.39, 22.493], [0.364, 1.388, 22.502], [8.337, 8.398, 22.295], [3.125, 6.639, 24.252], [4.33, 1.39, 18.687], [4.056, 4.916, 18.645], [6.64, 4.971, 18.574], [5.931, 3.131, 24.315], [3.088, 8.4, 22.296], [0.299, -0.37, 19.046], [1.709, 3.084, 20.37], [3.124, 3.137, 24.262], [4.501, 6.634, 22.786], [7.084, 4.882, 23.884], [4.228, 3.172, 20.606], [0.686, 6.638, 24.305], [8.34, 1.386, 22.303], [4.495, -0.364, 22.785], [5.332, 3.351, 18.658], [6.71, 8.277, 18.6], [6.994, 2.856, 19.81], [-0.755, -0.362, 22.788], [6.122, 0.133, 17.134], [5.434, 6.627, 18.797], [2.854, 8.403, 20.196], [5.937, 6.633, 24.311], [2.804, 4.868, 20.202], [5.502, -0.514, 18.83], [7.084, 8.387, 23.882], [2.917, 1.389, 20.168], [9.545, -0.364, 20.66], [1.708, -0.351, 20.466], [1.834, 4.885, 23.882], [5.611, 8.385, 22.496], [1.832, 1.387, 23.89], [8.371, 3.137, 24.259], [9.145, 5.468, 15.01], [0.68, -0.365, 24.314], [1.396, 4.865, 18.64], [0.114, 3.303, 16.81], [1.696, 6.657, 20.412], [5.434, 3.131, 16.7], [8.371, -0.365, 24.26], [9.402, 4.919, 18.724], [4.233, -0.378, 20.64], [8.013, 4.86, 20.115], [5.928, -0.364, 24.311], [1.436, 8.431, 18.582], [3.122, -0.362, 24.258], [0.683, 3.139, 24.317], [-0.751, 6.638, 22.783], [8.243, 1.366, 20.246], [0.233, 6.599, 18.998], [-0.752, 3.135, 22.791], [7.027, -0.242, 20.148], [8.338, 4.888, 22.299], [8.376, 6.639, 24.252], [3.091, 4.883, 22.299], [1.832, 8.39, 23.88], [3.088, 1.39, 22.304], [4.496, 3.132, 22.79], [0.29, 6.47, 16.857], [5.612, 4.881, 22.5], [0.274, 3.119, 18.891], [4.216, 6.691, 20.578], [5.138, 6.708, 16.829], [3.89, 1.279, 16.024], [0.357, 4.877, 15.842], [7.324, 3.662, 14.208], [9.046, 6.319, 12.626], [5.126, 5.323, 14.827], [9.435, 8.412, 18.67], [6.969, 6.604, 20.406], [9.486, 3.097, 20.611], [3.777, 3.146, 11.127], [7.948, 1.684, 16.084], [4.085, 8.496, 18.57], [6.498, 1.925, 11.952], [2.029, 5.206, 15.15], [5.861, 9.763, 12.205], [10.376, 3.55, 14.137], [2.637, 7.782, 16.254], [8.22, 7.805, 16.222], [8.675, 4.537, 13.332], [9.394, 1.282, 18.583]]}, "run_times": ["melt and quench of 2 cells with the learned potential PET-MAD, 64 runs (163 atoms): 2,093 to 5,482 s each on 4 vCPUs (AMD EPYC, Intel Xeon).", "r²SCAN relaxation, 128 runs (163 atoms): 359 to 2,235 s each on 16 vCPUs (AMD EPYC, Intel Xeon).", "HSE06 single point, 4 runs (163 atoms): 521 to 1,198 s each on 16 vCPUs (AMD EPYC, Intel Xeon)."]}